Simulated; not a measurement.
{"formula": "Ag2AuSbS4", "space_group": "Pmn2_1", "property": "elastic stiffness", "method": {"name": "r²SCAN, from the stresses under strains of about 1% with the atoms relaxed, at 0 K", "program": "dft", "known_error": "In our tests of r²SCAN on semiconductors and insulators without moments, the bulk modulus was typically 6% from the measured one (167 crystals), and the shear modulus 4%, mostly too high (57)."}, "notes": ["The constants are the independent ones, in Voigt's notation, with x along a and y in the plane of a and b.", "The first three moduli are a polycrystal's, as Hill's means of Reuss's and Voigt's bounds, and they give the sound speeds and the Debye temperature. The hydrostatic bulk modulus is a single crystal's, in the limit of zero pressure. The minimum conductivity is Cahill's estimate of what vibrations alone would carry in the same solid fully disordered, at high temperature, and isn't the crystal's.", "An elastically stable crystal can still have unstable vibrations.", "The values leave out spin–orbit coupling.", "The remaining notes are on the crystal's structure and ground state.", "r²SCAN puts Cu's and Ag's filled d levels too high, so such a compound's gap is typically 0.6 to 1.1 eV too narrow, and can close."], "caution": "Some of these results are doubtful; see the notes after them.", "structure": {"cell": {"a": 7.92, "b": 7.281, "c": 6.639}, "sites": [["Ag", "4b", 0.2748, 0.2136, 0], ["Au", "2a", 0, 0.794, -0.0907], ["Sb", "2a", 0, 0.3299, 0.5019], ["S", "2a", 0, 0.3578, 0.8514], ["S", "2a", 0, 0.6056, 0.3158], ["S", "4b", 0.2189, 0.13, 0.3688]], "relaxed_in": "r²SCAN", "starting_structure": "a calculated one from the Alexandria database"}, "values": {"bulk_modulus_GPa": 38.2, "shear_modulus_GPa": 10.2, "young_modulus_GPa": 28.0, "poisson_ratio": 0.38, "elastically_stable": true, "elastic_constants_GPa": {"C11": 103, "C12": 32.0, "C13": 15.7, "C22": 56.6, "C23": 24.4, "C33": 53.0, "C44": 10.7, "C55": 2.8, "C66": 6.2}, "density_g_per_cm3": 5.75, "hydrostatic_bulk_modulus_GPa": 36.7, "bulk_modulus_bounds_GPa": [36.7, 39.6], "shear_modulus_bounds_GPa": [7.0, 13.3], "universal_anisotropy_index": 4.5, "bulk_over_shear_modulus": 3.75, "young_moduli_along_x_y_z_GPa": [84.3, 39.1, 42.4], "linear_compressibilities_along_x_y_z_per_TPa": [4.85, 9.25, 13.2], "longitudinal_sound_speed_km_per_s": 3.0, "transverse_sound_speed_km_per_s": 1.33, "mean_sound_speed_km_per_s": 1.5, "debye_temperature_K": 155, "minimum_lattice_thermal_conductivity_W_per_m_K": 0.38}, "ground_state": {"method": "r²SCAN", "program": "dft", "energy_above_hull_meV_per_atom": 85, "magnetic_order": "none"}, "notes_on_the_results": {"notes": ["The crystal is so anisotropic that its polycrystal's shear modulus, and what follows from that, is only a rough guide.", "The remaining notes are on the crystal's structure and ground state.", "The crystal's relaxation moved far from the starting structure."]}, "run_times": {"this_property": ["r²SCAN relaxation in a fixed cell for the elastic constants, 7 runs (16 atoms, 150 k-points): from 29 s (4 steps) to 85 s (7 steps) on 16 vCPUs (AMD EPYC), summing to 6.7 min.", "r²SCAN single point for the elastic constants (16 atoms, 150 k-points): 89 s on 4 vCPUs (Intel Xeon).", "Together these used 1.9 vCPU-hours."]}}